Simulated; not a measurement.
{"formula": "SrMn3Br8", "space_group": "R-3m", "property": "orbital make-up of the electronic states", "method": {"name": "r²SCAN+U+rVV10 (U = 1.7 eV on Mn), with Löwdin's projections of the states", "program": "our DFT code", "known_error": "In our tests on eleven compounds of Cr to Ni, VASP's U, which acts on other orbitals than our DFT code's, gave the d states 1 to 9 points more of the valence edge, in one made the lowest empty state another band's, and moved the d states' centre up by up to 0.4 eV and the anion's p down by up to 0.6 in the five where those were compared, while another choice of orbitals often changes a share by 10 to 60% of itself."}, "notes": ["Our DFT code projects the states on free atoms' orbitals, made orthogonal by Löwdin's method, and our own script averages over energy, so counts and shares are approximate.", "A shell's centre is the mean energy of the middle 80% of its filled states, over all its element's atoms, and its marks are the means around their 10% and 90% points. Its count includes its share of the bonds, so a formally empty shell has one too.", "Energies are from the valence-band top, and states are counted down to −12 eV, or −17 for Br 4p. A shell may have gaps between its marks, so its centre is a mean and needn't be a level. Weight in a distant band can pull a mark far out, and the centre too.", "The U lowers the filled states of the shell that it acts on and raises the empty ones, so these figures depend on its size.", "The shares of the highest filled and the lowest empty state are means over any states that are degenerate with them. Those within 0.3 eV can differ, since a flatter band nearby can outweigh that state.", "The rest of the states lies in shells that aren't named, such as most elements' outer s, or in no orbital, as between the atoms. Most metals' empty p shells aren't projected on, so their neighbours' counts and shares take in part of that weight.", "The empty d shell of Sr is projected on for the shares, and not for the counts.", "The d shell of Sr is wide enough to take in part of the neighbours' states, so its weight in the filled states can be too high.", "These states are calculated without spin–orbit coupling, which would split Br 4p.", "The remaining notes are on the crystal's structure and ground state.", "In our tests on five chlorides and bromides, the gap in r²SCAN with a U was up to 1.5 eV too narrow.", "r²SCAN+U+rVV10 can choose the wrong magnetic order, or give one to a crystal that really has none."], "structure": {"cell": {"a": 8.063, "c": 18.76}, "sites": [["Sr", "3a", 0, 0, 0], ["Mn", "9e", 0.5, 0, 0], ["Br", "6c", 0, 0, 0.2533], ["Br", "18h", 0.152, 0.848, 0.5846]], "relaxed_in": "r²SCAN+U+rVV10 (U = 1.7 eV on Mn)", "starting_structure": "a calculated one from the Alexandria database"}, "values": {"filled_shells": {"Mn 3d": {"electrons_per_atom": 5.2, "centre_eV": -3.17, "lower_mark_eV": -3.9, "upper_mark_eV": -1.1}, "Br 4p": {"electrons_per_atom": 5.6, "centre_eV": -1.85, "lower_mark_eV": -3.5, "upper_mark_eV": -0.5}}, "shares_within_0.3_eV_of_the_valence_band_top_percent": {"Br 4p": 78, "Mn 3d": 20, "the rest": 1}, "shares_within_0.3_eV_of_the_conduction_band_bottom_percent": {"Mn 3d": 84, "Sr 4d": 4, "Br 4p": 2, "the rest": 11}, "shares_of_the_highest_filled_state_percent": {"Br 4p": 77, "Mn 3d": 23}, "shares_of_the_lowest_empty_state_percent": {"Mn 3d": 79, "Sr 4d": 9, "Br 4p": 2, "the rest": 10}}, "ground_state": {"method": "r²SCAN+U+rVV10", "program": "our DFT code", "energy_above_hull_meV_per_atom": 50, "magnetic_order": "antiferromagnetic"}, "notes_on_the_results": {"notes": ["The remaining notes are on the crystal's structure and ground state.", "The crystal's relaxation began in space group C2/m with 12 atoms in the primitive cell, and ended within 0.03 Å of the higher symmetry of space group R-3m."]}, "run_times": {"this_property": ["Our DFT code, r²SCAN+U+rVV10 single point with density of states, 2 runs (24 atoms, 48 k-points, 320-point k-mesh for the density of states, spin-polarised): 64 s to 4.5 min each on 16 vCPUs.", "Of these, the runs added for the analysis of the shells (methods run: r²SCAN+U+rVV10) used 17 vCPU-minutes.", "Of these, the runs added for the analysis of the band edges (methods run: r²SCAN+U+rVV10) used 71 vCPU-minutes.", "A calculation may also rest on runs that weren't added for it."]}}